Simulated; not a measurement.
{"formula": "La6As2Se3S", "space_group": "C2/m", "property": "orbital make-up of the electronic states", "method": {"name": "r²SCAN+rVV10, with Löwdin's projections of the states", "program": "our DFT code", "known_error": "In our tests on 61 crystals, our DFT code and VASP agreed within 0.05 eV on a centre and 1 point on a share nine times in ten, but another choice of orbitals often changes a share by 10 to 60% of itself, and typically moves a centre by 0.1 eV, or by 0.3 for an early metal's d and 0.7 for a metal's p."}, "notes": ["Our DFT code projects the states on free atoms' orbitals, made orthogonal by Löwdin's method, and our own script averages over energy, so counts and shares are approximate.", "A shell's centre is the mean energy of the middle 80% of its filled states, over all its element's atoms, and its marks are the means around their 10% and 90% points. Its count includes its share of the bonds, so a formally empty shell has one too.", "Energies are from the Fermi level, and states are counted down to −12 eV, or −17 for La 5d, As 4s, As 4p, Se 4p and S 3p. A shell may have gaps between its marks, so its centre is a mean and needn't be a level. Weight in a distant band can pull a mark far out, and the centre too.", "Densities of states are of both spins, and are converged to about 5%, except beside narrow peaks and in dips. Those at the Fermi level are averaged over about 0.1 eV, so beside a steep edge they take in its tail.", "The rest of the states lies in shells that aren't named, such as most elements' outer s, or in no orbital, as between the atoms. Most metals' empty p shells aren't projected on, so their neighbours' counts and shares take in part of that weight.", "The d shell of La is wide enough to take in part of the neighbours' states, so its weight in the filled states and at the Fermi level can be too high.", "The f shell of La is empty in the free atom, so its count is mixed in from other states, and its weight in the filled states and at the Fermi level depends much on the projection.", "These states are calculated without spin–orbit coupling, which would split Se 4p."], "structure": {"cell": {"a": 18.774, "b": 4.295, "c": 8.607, "beta": 103.74}, "sites": [["La", "4i", 0.1623, 0, 0.5862], ["La", "4i", 0.1686, 0, 0.0785], ["La", "4i", 0.4987, 0, 0.2606], ["As", "4i", 0.3343, 0, 0.1681], ["Se", "2a", 0, 0, 0], ["Se", "4i", 0.332, 0, 0.666], ["S", "2c", 0, 0, 0.5]], "relaxed_in": "r²SCAN+rVV10", "starting_structure": "a calculated one from the Alexandria database"}, "values": {"filled_shells": {"La 5d": {"electrons_per_atom": 2.0, "centre_eV": null, "lower_mark_eV": null, "upper_mark_eV": -0.4}, "La 4f": {"electrons_per_atom": 0.2, "centre_eV": -2.37, "lower_mark_eV": -4.6, "upper_mark_eV": -0.2}, "As 4s": {"electrons_per_atom": 1.4, "centre_eV": -10.65, "lower_mark_eV": -10.7, "upper_mark_eV": -10.6}, "As 4p": {"electrons_per_atom": 3.7, "centre_eV": -2.68, "lower_mark_eV": -3.5, "upper_mark_eV": -2.3}, "Se 4p": {"electrons_per_atom": 4.5, "centre_eV": -4.28, "lower_mark_eV": -5.0, "upper_mark_eV": -3.4}, "S 3p": {"electrons_per_atom": 4.5, "centre_eV": -4.65, "lower_mark_eV": -5.3, "upper_mark_eV": -3.9}}, "states_at_the_fermi_level_per_eV_per_atom": 0.41, "mean_states_per_eV_per_atom_in_ranges_from_the_fermi_level": {"−1.5 to 0 eV": 0.22, "−0.3 to 0 eV": 0.38, "0 to 0.3 eV": 0.5, "0 to 1.5 eV": 0.92}, "shares_at_the_fermi_level_percent": {"La 5d": 73, "La 4f": 15, "Se 4p": 4, "As 4p": 3, "S 3p": 1, "the rest": 5}, "states_at_the_fermi_level_per_eV_per_atom_of_its_element": {"La 5d": 0.6, "La 4f": 0.12, "As 4s": 0.002, "As 4p": 0.063, "Se 4p": 0.058, "S 3p": 0.044}}, "ground_state": {"method": "r²SCAN+rVV10", "program": "our DFT code", "energy_above_hull_meV_per_atom": 7, "magnetic_order": "none"}, "notes_on_the_results": {"notes": ["Part of La 5d lies far down, among the s bands, which pull its lower mark down to −9.0 eV, and can pull its centre too, which comes out at −3.20 eV, so neither is given as a value.", "Within 1.5 eV of the Fermi level the density of states, per eV and atom and averaged over about 0.1 eV, is highest (3.21) at the upper end of that range. Unaveraged, it is under 0.002, as in a gap or a very light band, from about −1.98 to −1.48 eV."]}, "run_times": {"this_property": ["Our DFT code, r²SCAN+rVV10 single point with density of states (12 atoms, 405 k-points, 2,048-point k-mesh for the density of states): 92 s on 16 vCPUs (AMD EPYC)."]}}